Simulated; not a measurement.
{"formula": "MgPtZn11", "space_group": "C2/m", "property": "optical response and colour of a metal", "method": {"name": "r²SCAN", "program": "dft", "known_error": "In our tests on 21 metals, its reflectance near 633 nm missed the measured one by 4 percentage points in the median, but by 19 to 28 in copper, TiN and AuAl₂, and in an earlier test by 38 in VN."}, "notes": ["The spectrum is that of independent particles, without local fields or spin–orbit coupling. The free electrons' damping isn't calculated, but taken as 0.1 eV. The transitions between bands are smeared by 0.1 eV, and their lifetimes, which would smooth peaks and dips, are left out.", "A reflectance is a flat surface's at normal incidence, and the colour is that of its mirror reflection in daylight. They and ε are means over polarisations. The film is free-standing and has that mean ε, and the sunlight is AM1.5G. The sphere is far smaller than the wavelength, and a value for a range is a mean over photon energy.", "The lowest plasmon is taken as the first energy at which ε₁ rises through zero with an ε₂ under 2, or under 5 if that zero is sharp. The strongest peak of energy loss can lie far higher. Over 8 eV ε₁ often grazes zero, so the plasmon can be many eV wide, and another zero could have counted. Its energy hasn't been tested against measurement."], "values": {"unscreened_plasma_energy_of_free_electrons_eV": 6.16, "least_unscreened_plasma_energy_over_polarisations_eV": 5.73, "polarisation_of_plasmon_and_onset": "in the direction in which the crystal conducts best", "lowest_plasmon_eV": 12.44, "interband_onset_eV": null, "reflectance_percent": {"450 nm": 73, "550 nm": 74, "633 nm": 75, "650 nm": 75}, "permittivity_at_633_nm": {"ε1": -21, "ε2": 27}, "interband_ε2": {"0.5 eV": 105, "0.75 eV": 86, "1 eV": 68, "1.25 eV": 49, "1.5 eV": 37, "2 eV": 26, "3 eV": 12, "5 eV": 3.8}, "plasmonic_quality_−ε1/ε2_at_633_nm": 0.78, "colour_CIELAB": {"L*": 89, "a*": 0, "b*": 1, "C*": 1}, "sunlight_absorbed_by_an_opaque_piece_percent": 23, "daylight_through_a_10_nm_film_percent": 15, "width_of_hyperbolic_range_eV": 0.0, "absorption_of_a_small_sphere_in_water_um2_per_um3": {"400 to 700 nm": 9.8, "700 to 1350 nm": 2.4}, "mean_interband_ε2_from_800_to_2500_nm": 67}, "structure": {"cell": {"a": 5.139, "b": 12.6, "c": 6.531, "beta": 112.09}, "sites": [["Mg", "2a", 0, 0, 0], ["Pt", "2c", 0, 0, 0.5], ["Zn", "2d", 0, 0.5, 0.5], ["Zn", "4e", 0.25, 0.25, 0], ["Zn", "8j", 0.1054, 0.3892, 0.2143], ["Zn", "8j", 0.1688, 0.1742, 0.3528]], "relaxed_in": "r²SCAN", "starting_structure": "a calculated one from the Alexandria database"}, "ground_state": {"method": "r²SCAN", "program": "dft", "energy_above_hull_meV_per_atom": 55, "magnetic_order": "none"}, "notes_on_the_results": {"notes": ["The free electrons' plasma energy is 6.16 eV (6.7 at 3° from a, 6.0 along b and 5.7 nearly perpendicular to the ab plane). The plasmon is given for light polarised in the direction in which the crystal conducts best. With the transitions between bands, the lowest plasmon lies at 12.44 eV, where that polarisation's ε₁ rises through zero and ε₂, with the free electrons' part, is 0.97.", "For light polarised in the direction in which the crystal conducts best, the ε₂ of the transitions between bands is already over 1 at 0.3 eV, the lowest energy that is looked at, so no onset is given. A clear window, in which it stays under 1 just above the plasmon, is looked for only where the plasmon lies under 5 eV.", "At 633 nm, depending on the polarisation, the reflectance runs from 73 to 76%, a contrast of 4 points by the unrounded values.", "The absorption of a small sphere of it in water has no strong, clear peak between 0.5 and 5 eV, but rises to 111 μm² per μm³ by 5 eV. The sphere's plasmon needs ε₁ near −3.5 and a small ε₂."]}, "run_times": {"this_property": ["r²SCAN single point with independent-particle optics (13 atoms, 375 k-points, 147 bands, k·p interpolation between the k-points): 67 s on 16 vCPUs (AMD EPYC)."]}}